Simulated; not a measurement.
{"formula": "BaCuSeF", "space_group": "P4/nmm", "property": "point defect", "of": {"defect": "O on F's site"}, "method": {"name": "HSE06 supercell at one k-point, with the atoms held where r²SCAN left them after a search in PBEsol, and corrected for its size", "program": "VASP 6.6.1, with our DFT code for the band gap and the permittivities, and pydefect 0.10.1 for the correction", "known_error": "Only two deep acceptors' levels were checked, which were 0.06 and 0.13 eV deeper than measured."}, "notes": ["Charges from +1 to −1 were calculated, in a supercell of 64 atoms whose images lie 11.9 Å apart. There, at one mean-value k-point, away from Γ, VASP relaxed six defect structures with PBEsol, and then, with r²SCAN, the best at each charge that the defect held. A relaxation stops, often at its first step in the second functional, once it is predicted to gain under 4 meV more in the first or 8 meV in the second, and that gain is counted. One that runs out of steps may have up to 50 meV left. The size correction (after Kumagai and Oba) uses a static permittivity of 12.3 to 13.3 by axis.", "Only the nearest neighbours are listed, so longer bonds may be left out.", "The remaining notes are on the crystal's structure and ground state.", "r²SCAN puts Cu's and Ag's filled d levels too high, so such a compound's gap is typically 0.6 to 1.1 eV too narrow, and can close."], "caution": "Some of these results are doubtful; see the notes after them.", "values": {"host_band_gap_eV": 2.55, "stable_charges": [0, -1], "transition_levels": [{"charges": "0/-1", "above_valence_band_eV": 0.1, "below_conduction_band_eV": 2.45, "kind": "shallow acceptor"}]}, "structure": {"origin_choice": 2, "cell": {"a": 4.221, "c": 9.17}, "sites": [["Ba", "2c", 0.25, 0.25, 0.3288], ["Cu", "2a", 0.75, 0.25, 0], ["Se", "2c", 0.25, 0.25, 0.8483], ["F", "2b", 0.75, 0.25, 0.5]], "relaxed_in": "r²SCAN", "starting_structure": "a calculated one from the Materials Project"}, "ground_state": {"method": "r²SCAN", "program": "our DFT code", "energy_above_hull_meV_per_atom": 0, "magnetic_order": "none"}, "notes_on_the_results": {"notes": ["VASP then ran HSE06 on two of the defect's structures and on the perfect cell, with the atoms held. Those are the states that were stable in r²SCAN or might become so, and the hybrid hasn't tested any other charge. The valence-band top is the perfect cell's highest level, moved by r²SCAN's step from its k-point to the true top, and the gap of 2.5 eV is HSE06's by our DFT code.", "As the Fermi level rises through the gap, the defect's charge goes from 0 to −1. (0/−1) is shallow: no deeper state of its hole was found, and a hydrogen-like model with a calculated band mass of 1.2 free-electron masses binds it by roughly 0.099 eV. No positive state was found to be stable in the gap.", "Counting from the valence-band top, the study from r²SCAN's energies, in the same gap, has (0/−1) shallow, about 0.099 eV from the valence-band top by a hydrogen-like model.", "At a charge of −1, it has 4 Ba at 2.50 Å and 4 F at 3.09 Å, where F had 4 Ba at 2.63 Å and 4 F at 2.99 Å.", "In HSE06 some of the charge is in a band at a charge of 0, so that state is left out.", "These further numbers aren't settled. A state at a charge of 0 isn't counted, since some of the charge is in a band. If it is counted, then by HSE06's own states, at 0 and −1, (0/−1) lies 0.20 eV above the valence-band top. The energy of so spread a hole depends on the cell. At its one k-point, the perfect crystal's highest filled level lies 0.10 eV below the valence-band top, and the hole gains up to 0.10 eV by exchange with itself.", "A shallow level's depth isn't the hybrid's own, since the model takes its mass and permittivity from the study in r²SCAN. HSE06 often makes so wide a gap too narrow, by a few tenths of an eV or, in the widest, by over 2 eV, so levels may lie further from one edge or both than is given, and one just inside the true gap may be missed."]}, "run_times": {"this_property": ["Our DFT code, r²SCAN single point (8 atoms, 64 k-points): 8 s on 4 vCPUs (AMD EPYC).", "Our DFT code, HSE06 single point (8 atoms, 64 k-points): 27 s on 16 vCPUs (AMD EPYC).", "Our DFT code, r²SCAN single point with band energies (8 atoms, 128 k-points, bands at 4 k-points): 11 s on 4 vCPUs (AMD EPYC).", "Our DFT code, r²SCAN DFPT Γ-point phonons, permittivity and Born charges with their ground state (8 atoms, 100 k-points, further k-points of its own for the field's response): 45 s on 16 vCPUs (AMD EPYC).", "pydefect, finite-size charge corrections, 6 runs: 2 to 3 s each on 4 vCPUs (AMD EPYC), summing to 14 s.", "Its runs, timed or not, include those on the perfect crystal, and the semilocal search for the defect's structures."]}}